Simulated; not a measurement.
{"subject": "3C-SiC with Ga on 6.25% of the C sites (3.0×10²¹ cm⁻³)", "series": ["Dopants on 6.25% of the C sites of 3C-SiC (3.0×10²¹ cm⁻³)", "Ga on C in 3C-SiC"], "host": {"name": "3C-SiC", "space_group": "F-43m", "conventional_vectors_ang": {"a": [4.357, 0.0, 0.0], "b": [0.0, 0.0, 4.357], "c": [0.0, -4.357, 0.0]}, "about": "Its lattice was relaxed beforehand in our DFT code, with r²SCAN.", "conduction_edge_at": "X", "valence_edge_at": "Γ"}, "cell": {"about": "One neutral dopant in a periodic cell with the undoped lattice, so the dopants form an ordered array, all of them substitutional, with no pairs, clusters or compensating defects. It doesn't show whether so much can be dissolved, or how much of it would be active in a real sample. In particular, one neutral dopant can't form a negative DX centre by taking another's electron.", "formula": "Si16C15Ga", "nearest_dopants_apart_ang": 7.5, "vectors_ang": [[-4.357, 4.357, 4.357], [4.357, -4.357, 4.357], [4.357, 4.357, -4.357]]}, "structure": {"method": "r²SCAN in VASP 6.6.1 (our patched build), on a k-mesh of 4×4×4, shifted off Γ, with our own optimiser. PBEsol first relaxed 6 starts with no symmetry in a cell of 64 atoms: the dopant on its site, with its neighbours moved out or in, with a bond broken in either of two ways, and shaken. r²SCAN then relaxed the lowest few there, each with the symmetry that it nearly had, and the best once more with no symmetry and a bond stretched. The lowest, and up to three others that might be lower at this concentration, were then relaxed in this cell. A form with less symmetry is taken only if it's lower by about 0.03 eV. In r²SCAN, a dopant whose valence differs from the replaced atom's began with a moment, and unless one is given lost it, or was lower without it. A hybrid's own relaxation, which wasn't run, might trap a carrier that this leaves free.", "site": "C site, beside 4 Si", "point_group": "-43m", "keeps_the_site's_symmetry": true, "dopant's_move_ang": 0.0, "bonds_ang": ["Si 2.159", "Si 2.159", "Si 2.159", "Si 2.159"], "the_replaced_atom's_bonds_ang": ["Si 1.887", "Si 1.887", "Si 1.887", "Si 1.887"], "atoms_near_the_dopant_ang": ["Ga 0.000 0.000 0.000", "Si -1.247 -1.247 -1.247", "Si -1.247 1.247 1.247", "Si 1.247 1.247 -1.247", "Si 1.247 -1.247 1.247", "C -0.002 -2.227 2.227", "C -0.002 2.227 -2.227", "C -2.227 -0.002 2.227", "C 2.227 2.227 0.002", "C 2.227 0.002 2.227", "C -2.227 2.227 -0.002", "C 0.002 2.227 2.227", "C 0.002 -2.227 -2.227", "C 2.227 -0.002 -2.227", "C 2.227 -2.227 -0.002", "C -2.227 0.002 -2.227", "C -2.227 -2.227 0.002", "Si 1.066 -3.270 -1.066", "Si 1.066 -1.066 -3.270", "Si -1.066 -1.066 3.270", "Si 3.270 1.066 1.066", "Si -1.066 3.270 -1.066", "Si 1.066 3.270 1.066", "Si 1.066 1.066 3.270", "Si -1.066 -3.270 1.066", "Si 3.270 -1.066 -1.066", "Si -1.066 1.066 -3.270", "Si -3.270 1.066 -1.066", "Si -3.270 -1.066 1.066"]}, "lattice_strain": {"method": "r²SCAN in VASP 6.6.1 (our patched build): the doped cell's stress, less the undoped cell's and corrected for the plane waves' cutoff and the forces left on its atoms, over the host's stiffness. This is the strain that would free the cell, to first order, averaged over the dopant's orientations. It includes the free carriers' own effect. The bands below are at the undoped lattice, and the gap's further change is the undoped host's under this strain, in r²SCAN.", "known_error": "Against measured lattices, for 17 dopants in Si, Ge, diamond, GaAs, GaSb and two oxides, the median error in the strain over the dopants' density was 0.25 Å³, or 9%, with every sign right, which passed our check. In those oxides, Nb's in SrTiO₃ was 1% too large, and Sn's in In₂O₃ 37% too small. It has no layered host.", "mean_linear_strain_percent": 1.694, "linear_strain_over_the_dopants'_density_ang3": 5.6, "gap's_further_change_eV": 0.033}, "bands": {"method": "Each method is a self-consistent run in VASP 6.6.1 (our patched build) on the structure above, with a Gaussian smearing of 0.08 eV and no spin–orbit coupling. Our own script unfolds its orbitals by projecting them on the host's Bloch states. A doped cell's band edge is where most of the weight of the host's edge state has gone, so the dopant's own states may lie in the gap beyond it. Where the dopant splits degenerate states, an edge or valley is the mean of those that fold onto one k-point of the cell. Changes are from the same cell with no dopant, and an edge's own shift is against the mean potential at the cores of the host's atoms beyond the dopant's neighbours. A share on an atom is that of the weight within all the atoms' spheres. Carriers count as free where over half of their orbital (or 35%, if that gives a whole number of them) lies on the host's few states nearest the edge, or nearly all on its nearest dozen, and the edge itself holds some. Two filled orbitals that share one such state evenly count as one. The plane waves reach 430 eV, with the PAW files C_GW, Ga_d_GW and Si_GW. Levels are from the doped cell's valence edge, and their ranges are over the k-points that were run. The dopant's own are the states with over a quarter of their weight on it, within the energies that were looked at. For these levels, an edge that isn't well defined is taken as the undoped cell's, aligned by the potential at the cores, or, in a cell with no free carriers or partly filled band, as its lowest empty level, if that is higher.", "known_error": "Which of a dopant's carriers are bound, and its own levels, weren't checked against measurements, and one dopant in a cell can't be a mixture of charge states. Mo on 6.25% of In₂O₃'s In sites has no free electrons here in HSE06, though measured Mo-doped films have 2 to 5×10²⁰ cm⁻³. In our tests on F in ZnO and Al in Si, a cutoff of 620 eV with finer grids moved the meta-GGAs' change of gap, Fermi level and mass by at most 1%. For Al in 54 atoms of Si, a finer k-mesh moved HSE06's by 3%, 1% and under 1%. The array's shape matters. For 147 dopants in two shapes of cell, scaled to one concentration, r²SCAN's change of gap differed by a median of 0.012 eV (28% of it), and for one in ten by over 0.04 eV, or more than its own size.", "HSE06, a screened hybrid": {"k_mesh": "3×3×3, through Γ", "spin": "It was started with a moment, and lost it.", "outcome": "The dopant mixes so strongly with the host's valence band that its holes are neither clearly free nor clearly bound, so they are given no number, Fermi level or mass.", "undoped_gap_eV": 2.223, "conduction_edge": {"shift_eV": 0.063, "weight_kept_percent": 95, "on_the_dopant_percent": 5.7, "split_between": [{"shift_eV": -0.293, "weight_percent": 30}, {"shift_eV": 0.227, "weight_percent": 65}]}, "valence_edge": {"note": "It isn't well defined, since the dopant spreads its weight over levels that lie well apart.", "split_between": [{"shift_eV": -0.554, "weight_percent": 60}, {"shift_eV": 1.552, "weight_percent": 34}]}, "impurity_bands_in_the_gap": [{"range_at_its_few_k_points_eV": [0.59, 1.55], "on_the_dopant_percent": 31, "on_its_neighbours_percent": 26, "can_hold_electrons": 6}], "dopant's_own_levels": [{"shell": "p", "range_at_its_few_k_points_eV": [0.97, 1.07], "on_the_dopant_percent": 31}], "energies_looked_at_eV": [-1.4, 5.8], "notes": ["It may also have a state with a moment, as another method does. Their energies weren't compared.", "Its k-mesh is too coarse to give a wide band's mean level or filling, and may part one such band into several entries."]}, "r²SCAN, a meta-GGA": {"k_mesh": "6×6×6, shifted off Γ", "spin": "It was started with a moment, and lost it.", "outcome": "The dopant mixes so strongly with the host's valence band that its holes are neither clearly free nor clearly bound, so they are given no number, Fermi level or mass.", "undoped_gap_eV": 1.72, "conduction_edge": {"shift_eV": 0.069, "weight_kept_percent": 95, "on_the_dopant_percent": 5.5, "split_between": [{"shift_eV": -0.297, "weight_percent": 30}, {"shift_eV": 0.238, "weight_percent": 65}]}, "valence_edge": {"note": "It isn't well defined, since the dopant spreads its weight over levels that lie well apart.", "split_between": [{"shift_eV": -0.544, "weight_percent": 59}, {"shift_eV": 1.371, "weight_percent": 35}]}, "impurity_bands_in_the_gap": [{"mean_eV": 0.66, "range_eV": [0.46, 1.37], "filled_percent": 98, "on_the_dopant_percent": 32, "on_its_neighbours_percent": 27, "can_hold_electrons": 2}, {"mean_eV": 1.0, "range_eV": [0.62, 1.37], "filled_percent": 76, "on_the_dopant_percent": 30, "on_its_neighbours_percent": 24, "can_hold_electrons": 4}], "dopant's_own_levels": [{"shell": "p", "lies": "in the gap", "mean_eV": 0.87, "range_eV": [0.46, 1.29], "filled_percent": 85, "on_the_dopant_percent": 31}], "energies_looked_at_eV": [-1.3, 5.3], "notes": ["It may also have a state with a moment, as another method does. Their energies weren't compared."]}, "TASK, a meta-GGA made for band gaps": {"k_mesh": "6×6×6, shifted off Γ", "spin": "It was started with a moment, and the array's moments are all parallel. An edge's level is the two spins' mean.", "outcome": "The dopant mixes so strongly with the host's valence band that its holes are neither clearly free nor clearly bound, so they are given no number, Fermi level or mass.", "undoped_gap_eV": 1.99, "conduction_edge": {"note": "It isn't well defined, since the dopant spreads its weight over levels that lie well apart.", "split_in_the_majority_spin_between": [{"shift_eV": -0.369, "weight_percent": 30}, {"shift_eV": 0.256, "weight_percent": 65}]}, "valence_edge": {"note": "It isn't well defined, since the dopant spreads its weight over levels that lie well apart.", "split_in_the_majority_spin_between": [{"shift_eV": -0.566, "weight_percent": 59}, {"shift_eV": 1.461, "weight_percent": 35}]}, "impurity_bands_in_the_gap": [{"spin": "majority", "mean_eV": 0.72, "range_eV": [0.5, 1.46], "filled_percent": 98, "on_the_dopant_percent": 33, "on_its_neighbours_percent": 27, "can_hold_electrons": 1}, {"spin": "minority", "mean_eV": 0.76, "range_eV": [0.55, 1.51], "filled_percent": 97, "on_the_dopant_percent": 33, "on_its_neighbours_percent": 27, "can_hold_electrons": 1}, {"spin": "majority", "mean_eV": 1.07, "range_eV": [0.66, 1.46], "filled_percent": 79, "on_the_dopant_percent": 31, "on_its_neighbours_percent": 24, "can_hold_electrons": 2}, {"spin": "minority", "mean_eV": 1.12, "range_eV": [0.7, 1.51], "filled_percent": 73, "on_the_dopant_percent": 31, "on_its_neighbours_percent": 24, "can_hold_electrons": 2}], "dopant's_own_levels": [{"shell": "p", "lies": "in the gap", "spin": "majority", "mean_eV": 0.94, "range_eV": [0.5, 1.37], "filled_percent": 87, "on_the_dopant_percent": 32}, {"shell": "p", "lies": "in the gap", "spin": "minority", "mean_eV": 0.98, "range_eV": [0.55, 1.42], "filled_percent": 83, "on_the_dopant_percent": 32}], "energies_looked_at_eV": [-1.4, 5.5]}, "LAK, a meta-GGA made for gaps and bonding": {"k_mesh": "6×6×6, shifted off Γ", "spin": "It was started with a moment, and the array's moments are all parallel. An edge's level is the two spins' mean.", "outcome": "The dopant mixes so strongly with the host's valence band that its holes are neither clearly free nor clearly bound, so they are given no number, Fermi level or mass.", "moment_bohr_magnetons": {"in_the_dopant's_sphere": 0.13, "in_its_neighbours'": 0.08}, "undoped_gap_eV": 2.134, "conduction_edge": {"note": "It isn't well defined, since the dopant spreads its weight over levels that lie well apart.", "split_in_the_minority_spin_between": [{"shift_eV": -0.411, "weight_percent": 30}, {"shift_eV": 0.227, "weight_percent": 65}]}, "valence_edge": {"note": "It isn't well defined, since the dopant spreads its weight over levels that lie well apart.", "split_in_the_majority_spin_between": [{"shift_eV": -0.559, "weight_percent": 59}, {"shift_eV": 1.359, "weight_percent": 35}]}, "impurity_bands_in_the_gap": [{"spin": "majority", "mean_eV": 0.67, "range_eV": [0.47, 1.36], "filled_percent": 99, "on_the_dopant_percent": 33, "on_its_neighbours_percent": 28, "can_hold_electrons": 1}, {"spin": "minority", "mean_eV": 0.84, "range_eV": [0.64, 1.53], "filled_percent": 97, "on_the_dopant_percent": 33, "on_its_neighbours_percent": 29, "can_hold_electrons": 1}, {"spin": "majority", "mean_eV": 1.0, "range_eV": [0.63, 1.36], "filled_percent": 89, "on_the_dopant_percent": 30, "on_its_neighbours_percent": 25, "can_hold_electrons": 2}, {"spin": "minority", "mean_eV": 1.16, "range_eV": [0.8, 1.53], "filled_percent": 63, "on_the_dopant_percent": 30, "on_its_neighbours_percent": 26, "can_hold_electrons": 2}], "dopant's_own_levels": [{"shell": "p", "lies": "in the gap", "spin": "majority", "mean_eV": 0.87, "range_eV": [0.47, 1.28], "filled_percent": 93, "on_the_dopant_percent": 31}, {"shell": "p", "lies": "in the gap", "spin": "minority", "mean_eV": 1.04, "range_eV": [0.64, 1.45], "filled_percent": 76, "on_the_dopant_percent": 31}], "energies_looked_at_eV": [-1.3, 5.6]}}, "run_times": ["PBEsol relaxation of a doped cell in VASP, 6 runs (64 atoms): 119 to 367 s each on 8 vCPUs (AMD EPYC).", "r²SCAN relaxation of a doped cell in VASP (64 atoms): 1,031 s on 16 vCPUs (AMD EPYC).", "r²SCAN relaxation of a doped cell in VASP, 2 runs (64 atoms): 1,220 to 2,891 s each on 32 vCPUs (AMD EPYC).", "r²SCAN relaxation of a doped cell in VASP (32 atoms): 676 s on 8 vCPUs (Intel Xeon).", "r²SCAN stress of the doped cell in VASP (32 atoms): 864 s on 8 vCPUs (AMD EPYC).", "r²SCAN stress of the undoped cell in VASP (32 atoms): 257 s on 8 vCPUs (AMD EPYC).", "r²SCAN bands of the doped cell in VASP (32 atoms): 301 s on 16 vCPUs (AMD EPYC).", "r²SCAN bands of the undoped cell in VASP (32 atoms): 276 s on 8 vCPUs (AMD EPYC).", "r²SCAN bands of the undoped cell with carriers in a uniform background in VASP (32 atoms): 284 s on 8 vCPUs (AMD EPYC).", "TASK bands of the doped cell in VASP (32 atoms): 315 s on 16 vCPUs (AMD EPYC).", "TASK bands of the undoped cell in VASP (32 atoms): 304 s on 8 vCPUs (AMD EPYC).", "TASK bands of the undoped cell with carriers in a uniform background in VASP (32 atoms): 198 s on 8 vCPUs (AMD EPYC).", "LAK bands of the doped cell in VASP (32 atoms): 324 s on 16 vCPUs (AMD EPYC).", "LAK bands of the undoped cell in VASP (32 atoms): 337 s on 8 vCPUs (AMD EPYC).", "LAK bands of the undoped cell with carriers in a uniform background in VASP (32 atoms): 338 s on 8 vCPUs (AMD EPYC).", "HSE06 bands of the doped cell in VASP (32 atoms): 1,398 s on 32 vCPUs (Intel Xeon).", "HSE06 bands of the undoped cell in VASP (32 atoms): 703 s on 32 vCPUs (AMD EPYC).", "HSE06 bands of the undoped cell with carriers in a uniform background in VASP (32 atoms): 733 s on 32 vCPUs (AMD EPYC)."]}